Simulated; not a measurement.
{"formula": "Mg2FeNb2O8", "space_group": "C2/c", "property": "relaxed structure and formation energy", "method": {"name": "r²SCAN+U (U = 2.5 eV on Fe)", "program": "dft", "known_error": "On oxides and halides with a U in our tests, it missed measured formation enthalpies by 0.03 eV per atom and volumes by 1% on average. Its competing phases and elements may have used any of our builds. Put on one zero, their energies agreed within 0.13 meV per atom in nine of ten, but about one magnetic run in fifty ended in another state."}, "notes": ["A learned potential took the relaxation's first steps, and DFT finished it. No distortion of lower symmetry was looked for, except any that an order of spins or orbitals brings, so the crystal may be unstable against one.", "The hull is built from a list of measured and predicted phases of these elements, in the same method. Most of those were relaxed by a learned potential and then loosely by DFT, which in a few left the potential's cell as it was.", "The energies of the metals with a U, and of O₂, F₂ and Cl₂, each have a shift that is fitted to measured formation enthalpies.", "A label such as O1 counts that element's sites, in the structure's order.", "The formation energy is relative to hcp Mg, Fe's fitted energy, bcc Nb and O₂'s fitted energy.", "Our list of phases has no other structure of this formula, so none was compared.", "In our tests on oxides, the gap in r²SCAN with a U missed measured ones by 0.5 eV on average, and was about as often too wide as too narrow.", "r²SCAN+U can choose the wrong magnetic order, or give one to a crystal that really has none."], "caution": "Some of these results are doubtful; see the notes after them.", "values": {"formation_energy_eV_per_atom": -2.828, "energy_above_hull_meV_per_atom": 10, "band_gap_eV": 2.13, "gap_is_direct": false, "least_direct_gap_eV": 2.21, "density_g_per_cm3": 4.76, "volume_Å3_per_atom": 11.23, "magnetic_order": "ferromagnetic", "kind_of_order_is_decided_in_this_method": false, "net_moment_μB_per_formula_unit": 4.0, "dimensions_of_bonding": 3, "is_polar": false, "nearest_neighbours_Å": {"Nb–O": 1.83, "Mg–O": 1.99, "Fe–O": 2.05}, "neighbours": {"Mg": "6 O at 1.99 to 2.38 Å [MgO₆ octahedron, uneven bonds, angles 76 to 109°]", "Fe": "6 O (2 at 2.05, 2 at 2.18 and 2 at 2.21 Å) [FeO₆ octahedron, angles 81 to 98°]", "Nb": "6 O (5 at 1.83 to 2.04 and 1 at 2.40 Å) [NbO₆ octahedron, uneven bonds, angles 73 to 106°]", "O1": "1 Nb at 1.83 Å and 2 Fe at 2.05 and 2.21 Å", "O2": "2 Nb at 1.94 and 2.04 Å and 1 Fe at 2.18 Å", "O3": "3 Mg (1 at 2.03, 1 at 2.20 and 1 at 2.38 Å) and 2 Nb at 2.03 and 2.40 Å", "O4": "1 Nb at 1.94 Å and 3 Mg (1 at 1.99, 1 at 2.00 and 1 at 2.10 Å)"}, "shortest_distances_of_other_pairs_Å": {"Mg–Nb": 2.94, "Mg–Mg": 2.96, "Fe–Fe": 3.16, "Nb–Nb": 3.27, "Fe–Nb": 3.52}, "lowest_mixture_of_other_formulas": [{"formula": "MgNb2O6", "space_group": "Pbcn", "share_of_atoms": 0.462, "formation_energy_eV_per_atom": -3.091, "structure_is_from": "the Materials Project"}, {"formula": "Mg4Nb2O9", "space_group": "P-3c1", "share_of_atoms": 0.385, "formation_energy_eV_per_atom": -3.09, "structure_is_from": "the Materials Project"}, {"formula": "Fe3O4", "space_group": "Imma", "share_of_atoms": 0.135, "formation_energy_eV_per_atom": -1.65, "structure_is_from": "the Materials Project"}, {"formula": "Fe", "share_of_atoms": 0.019}], "energy_above_that_mixture_meV_per_atom": 10}, "structure": {"cell": {"a": 19.059, "b": 5.988, "c": 5.116, "beta": 90.14}, "sites": [["Mg", "8f", 0.2295, 0.1396, 0.2526], ["Fe", "4e", 0, 0.1544, 0.25], ["Nb", "8f", 0.1165, 0.3305, 0.7594], ["O", "8f", 0.0599, 0.1263, 0.9198], ["O", "8f", 0.0722, 0.3931, 0.4249], ["O", "8f", 0.1883, 0.3958, 0.0443], ["O", "8f", 0.1908, 0.1455, 0.616]], "relaxed_in": "r²SCAN+U (U = 2.5 eV on Fe)", "before_relaxation": {"source": "a calculated one from the Materials Project", "space_group": "C2/c", "cell": {"a": 19.288, "b": 6.047, "c": 5.212, "beta": 90.9}, "sites": [["Mg", "8f", 0.2291, 0.141, 0.2533], ["Fe", "4e", 0, 0.1545, 0.25], ["Nb", "8f", 0.1164, 0.3302, 0.7544], ["O", "8f", 0.0596, 0.1241, 0.9055], ["O", "8f", 0.0714, 0.3901, 0.4164], ["O", "8f", 0.188, 0.3949, 0.0405], ["O", "8f", 0.1912, 0.1453, 0.6135]]}}, "notes_on_the_results": {"notes": ["The lowest orders that were compared lie within 1 meV per magnetic atom of each other, so in this method the crystal would order only below about 10 K, if at all, unless other pairs of spins couple more strongly.", "Through its 6 O, Mg shares a face with 1 Nb, edges with 6 Mg, and corners with 6 Nb. Through its 6 O, Fe shares edges with 2 Fe, and corners with 8 Nb. Through its 6 O, Nb shares a face with 1 Mg, edges with 2 Nb, and corners with 6 Mg and 4 Fe.", "The lowest calculated mixture of competing phases rests on the fitted energy of Fe, with which that metal's compounds are usually off by 0.1 eV for each of its atoms, and seldom by over 0.3. Alloys and other metal-rich compounds of Fe are left out in r²SCAN+U, and one of them might lower the mixture.", "The magnetic order is undecided, since the lowest states are too close to rank with confidence.", "Occupations of the d shells' natural orbitals, out of 1 for each spin, with U = 2.5 eV on Fe: Fe, majority 1.00 × 3, 0.99, 0.98 and minority 0.98, 0.12, 0.07, 0.03 × 2.", "The electrons with a U may settle in several states, and this is the lowest that a search found in this cell.", "The band gap is indirect, from the zone-boundary point k = (0.5, 0.5, 0) to a point near k = (0.34, 0.09, 0.42). Both edges of the gap belong to the minority spin. The least direct gap within one spin lies at a point near k = (0.37, 0.02, 0.41). Here k is in the reciprocal axes of the conventional cell."]}, "run_times": {"relaxation_and_ground_state": ["The learned potential PET-OMat, first guess at the structure, which DFT may not use (26 atoms): 13 s on 4 vCPUs (AMD EPYC).", "r²SCAN+U single point, 12 runs: from 10 s (26 atoms, 25 k-points, light settings) to 2.4 min (52 atoms, 10 k-points, spin-polarised, light settings) on 4 vCPUs, summing to 8.4 min.", "r²SCAN+U single point, 3 runs (52 atoms, spin-polarised, light settings): from 4 s (18 k-points) to 4 s (24 k-points) on one H100 GPU, summing to 12 s.", "r²SCAN+U single point, 5 runs (spin-polarised): from 10 s (26 atoms, 48 k-points, light settings) to 37 s (26 atoms, 128 k-points) on 16 vCPUs, summing to 2.0 min.", "r²SCAN+U search for the lowest filling of the orbitals, 2 runs (26 atoms, 9 k-points, spin-polarised, light settings): 26 s to 3.3 min each on 4 vCPUs (Intel Xeon).", "r²SCAN+U relaxation (26 atoms, 36 k-points, spin-polarised, 7 steps): 1.8 min on 4 vCPUs (Intel Xeon Platinum 8259CL).", "r²SCAN+U single point with band energies, 2 runs (26 atoms, 128 k-points, spin-polarised): 60 s (bands at 34 k-points) and 1.8 min (bands at 62 k-points) on 4 vCPUs (Intel Xeon 6975P-C).", "r²SCAN+U single point with band energies (26 atoms, 128 k-points, bands at 28 k-points, spin-polarised): 59 s on 16 vCPUs (AMD EPYC).", "Together these used 1.9 vCPU-hours and 12 s of an H100."]}}